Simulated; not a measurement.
{"formula": "LaCu3S3", "space_group": "P-31m", "property": "lattice thermal conductivity", "of": {"temperature_K": 300}, "method": {"name": "the phonons' Boltzmann equation with three-phonon, four-phonon and isotope scattering, and wave-like tunnelling between branches, on forces from r²SCAN", "program": "The DFT code, phono3py 4.13 and FourPhonon 1.3, with our own scripts for the force constants", "known_error": "In our test of r²SCAN near 300 K on 7 crystals with such strongly damped phonons, it was typically a factor of 1.4 from the measured value, and mostly too low."}, "notes": ["The crystal is taken as perfectly ordered, and any mixing of its elements on one kind of site, as in a solid solution, would usually lower the conductivity, and greatly if their masses differ widely.", "The conductivity is a mean over directions, for the perfect lattice as it is at 0 K, whether or not that survives to this temperature.", "The force constants were fitted to the forces in 86 randomly displaced supercells, with Born charges found by perturbation theory with r²SCAN.", "The strongest bonds set the cubic forces' share, which says little of a loosely held atom.", "The carriers' medians are weighted by the heat that each mode carries, and that of the free path needn't be the product of the other two. These medians follow whichever modes still carry the heat, so more scattering can raise them.", "Branches are counted from the lowest at each wavevector.", "The phonons' mesh has 729 wavevectors, and a listed mode's share of the heat is that of all its equivalent wavevectors together. The modes nearest Γ also stand for the longer waves that the mesh misses, so their shares, and those of the lowest frequencies, depend on the mesh. The four-phonon rates are sampled at random, so the lifetime and share of a mode that is scattered mostly that way can be far off.", "Tunnelling between branches is in the conductivity, and is left out of the shares of the heat and of the medians.", "Wavevectors q are in the reciprocal axes of the conventional cell.", "The remaining notes are on the crystal's structure and ground state.", "r²SCAN puts Cu's and Ag's filled d levels too high, so such a compound's gap is typically 0.6 to 1.1 eV too narrow, and can close."], "caution": "Some of these results are doubtful; see the notes after them.", "structure": {"cell": {"a": 6.75, "c": 6.672}, "sites": [["La", "2c", "1/3", "2/3", 0], ["Cu", "6k", 0.34, 0, 0.3729], ["S", "6k", 0.3296, 0, 0.7318]], "relaxed_in": "r²SCAN", "starting_structure": "a guess, made by putting other elements into another crystal's structure, and relaxing or resizing it with learned potentials"}, "values": {"conductivity_W_per_m_K": 1.5, "conductivity_by_axis_W_per_m_K": {"a": 1.6, "b": 1.6, "c": 1.4}, "isotopically_pure_conductivity_W_per_m_K": 1.5, "conductivity_in_100_nm_grains_W_per_m_K": 1.2, "conductivity_by_axis_within_one_100_nm_grain_W_per_m_K": {"a": 1.3, "b": 1.3, "c": 1.1}, "frequency_below_which_heat_is_carried_in_100_nm_grains_cm-1": {"50%": 48, "90%": 84}, "percent_of_heat_by_the_lowest_three_branches_in_100_nm_grains": 83, "lattice_thermal_diffusivity_mm2_per_s": 0.75, "isochoric_heat_capacity_MJ_per_m3_K": 2.06, "heat_carriers": {"median_free_path_nm": 19, "median_speed_km_per_s": 2.3, "median_lifetime_ps": 7.7, "percent_of_heat_capacity_that_carries_half_the_heat": 0.66}, "frequency_below_which_heat_is_carried_cm-1": {"50%": 42, "90%": 78}, "percent_of_heat_by_frequency_cm-1": {"0 to 20": 6, "20 to 40": 40, "40 to 60": 33, "60 to 80": 12, "80 to 100": 4, "100 to 120": 1, "over 120": 5}, "percent_of_heat_by_branch": {"1": 26, "2": 30, "3": 30, "4": 2, "5": 2, "6": 1, "7 to 42": 9}, "modes_that_carry_the_most_heat": [{"branch": 3, "at": "q = (1/9, 0, 0)", "equivalent_wavevectors": 6, "frequency_cm-1": 31, "speed_km_per_s": 4.8, "lifetime_ps": 19, "percent_of_heat": 7.8}, {"branch": 3, "at": "q = (1/9, 0, 1/9)", "equivalent_wavevectors": 12, "frequency_cm-1": 39, "speed_km_per_s": 4.2, "lifetime_ps": 9.8, "percent_of_heat": 5.4}, {"branch": 2, "at": "q = (1/9, 0, 1/9)", "equivalent_wavevectors": 12, "frequency_cm-1": 24, "speed_km_per_s": 2.8, "lifetime_ps": 17, "percent_of_heat": 4.1}, {"branch": 3, "at": "q = (0, 0, 1/9)", "equivalent_wavevectors": 2, "frequency_cm-1": 29, "speed_km_per_s": 5.1, "lifetime_ps": 26, "percent_of_heat": 3.8}, {"branch": 1, "at": "q = (1/9, 0, 1/9)", "equivalent_wavevectors": 12, "frequency_cm-1": 20, "speed_km_per_s": 2.8, "lifetime_ps": 15, "percent_of_heat": 3.5}, {"branch": 2, "at": "q = (1/9, 0, 0)", "equivalent_wavevectors": 6, "frequency_cm-1": 18, "speed_km_per_s": 2.8, "lifetime_ps": 24, "percent_of_heat": 3.5}, {"branch": 3, "at": "q = (1/9, 1/9, 0)", "equivalent_wavevectors": 6, "frequency_cm-1": 52, "speed_km_per_s": 4.2, "lifetime_ps": 9.3, "percent_of_heat": 2.2}, {"branch": 3, "at": "q = (1/9, 0, 2/9)", "equivalent_wavevectors": 12, "frequency_cm-1": 58, "speed_km_per_s": 3.7, "lifetime_ps": 5.9, "percent_of_heat": 1.9}], "heat_capacity_weighted_anharmonic_linewidth_percent_of_frequency": 4.7, "that_linewidth_without_four_phonon_scattering_percent": 3.0, "cubic_forces_at_classical_thermal_displacements_percent_of_harmonic": 23, "four_phonon_percent_of_heat_carrying_phonons_scattering": 28, "tunnelling_percent_of_conductivity": 14}, "ground_state": {"method": "r²SCAN", "program": "dft", "energy_above_hull_meV_per_atom": 38, "magnetic_order": "none"}, "notes_on_the_results": {"notes": ["The conductivity would be 50% higher without four-phonon scattering, and unchanged in the relaxation-time approximation.", "Our own correction for the longest sound waves, which phono3py's mesh samples poorly, gives 12% of the conductivity.", "The grains' walls are taken to scatter every phonon. The conductivity in grains includes 0.22 W/(m K) of tunnelling, which was calculated again with the walls' scattering added to the modes' widths. The values by axis within one grain include tunnelling.", "Tunnelling isn't calculated again for the mean values without four-phonon scattering and with one isotope of each element, but is held at 0.22 W/(m K).", "By the fitted force constants, the lowest optical mode at Γ is 69 cm⁻¹, moving the atoms mostly perpendicular to c, with 83% of its kinetic energy on Cu and 17% on S; and the lowest mode of the waves that double the cell, at A, is 37 cm⁻¹, moving the atoms mostly perpendicular to c, with 46% of its kinetic energy on Cu, 36% on La and 19% on S. Under 40 cm⁻¹ the fit can be off by tens of cm⁻¹, and can hide a weak instability. A mode can be low because its atoms are heavy, so these shares needn't show which atom is held most loosely.", "At 300 K its phonons are strongly damped. Heat then also shifts their frequencies, which is left out, and can change the value by a third or more.", "A separate calculation of its harmonic spectrum, by frozen waves, found no imaginary mode at its own wavevectors."]}, "run_times": {"this_property": ["Drawing of randomly displaced supercells: 1 s on 4 vCPUs (AMD EPYC).", "r²SCAN single point, 88 runs: from 10 s (42 atoms, 9 k-points) to 45 s (70 atoms, 12 k-points) on 16 vCPUs, summing to 32 min.", "r²SCAN single point, 2 runs (42 atoms, 2×2×2 k-mesh): 31 to 34 s each on 4 vCPUs (AMD EPYC).", "r²SCAN DFPT permittivity and Born charges with their ground state (14 atoms, 4×4×4 k-mesh, further k-points of its own for the field's response): 32 s on 16 vCPUs (AMD EPYC).", "phono3py and FourPhonon, phonon Boltzmann transport with three-phonon scattering and randomly sampled four-phonon processes, after a fit of force constants to given forces (14 atoms, 729 three-phonon q-points): 2.9 min on 16 vCPUs (Intel Xeon).", "Together these used 9.5 vCPU-hours."]}}